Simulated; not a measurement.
{"formula": "CaIr4P3", "space_group": "P4/mmm", "property": "electric field gradients and quadrupole couplings", "method": {"name": "r²SCAN", "program": "dft", "known_error": "These runs use's own PAW data, which differ from the ground state's."}, "notes": ["The gradients are for atoms at rest. Vzz is the tensor's principal value of largest size. A coupling is the size of eQVzz/h, for the isotope's tabulated quadrupole moment Q (Stone, IAEA, INDC(NDS)-0833, 2021). A site's number counts its element's sites in the structure's order.", "Spin–orbit coupling is left out, which can move the gradients at and beside Ir. In our tests it moved some heavy elements' by next to nothing, and Bi's in Bi₂Se₃ by over half."], "caution": "Some of these results are doubtful; see the notes after them.", "values": {"sites": {"Ca": {"Vzz_1e21_V_per_m2": -1.42, "asymmetry": 0.0, "isotope": "43Ca", "quadrupole_coupling_size_MHz": 1.4, "highest_NQR_line_MHz": 0.3}, "Ir": {"Vzz_1e21_V_per_m2": 4.67, "asymmetry": 0.84, "Vzz_axis": "at right angles to c", "isotope": "191Ir", "quadrupole_coupling_size_MHz": 92.1, "highest_NQR_line_MHz": 51.2}, "P1": {"Vzz_1e21_V_per_m2": 0.18, "asymmetry": 0.0}, "P2": {"Vzz_1e21_V_per_m2": 3.57, "asymmetry": 0.0}}}, "structure": {"cell": {"a": 3.986, "c": 7.674}, "sites": [["Ca", "1a", 0, 0, 0], ["Ir", "4i", 0, 0.5, 0.3141], ["P", "1b", 0, 0, 0.5], ["P", "2h", 0.5, 0.5, 0.1574]], "relaxed_in": "r²SCAN", "starting_structure": "a calculated one from the Alexandria database"}, "ground_state": {"method": "r²SCAN", "program": "dft", "energy_above_hull_meV_per_atom": 68, "magnetic_order": "none"}, "notes_on_the_results": {"notes": ["At Ir, a coarser mesh of k-points changes the gradient by 9%.", "By Löwdin's projections in the DFT code, Ir's d orbitals hold 8.11 electrons, and dxy + dx²−y² − (dxz + dyz)/2 − dz² is +0.06, with z along the axis of Vzz. These counts move charge from anions to cations, so they compare only between sites with like neighbours, and to about 0.03 electron. A positive imbalance makes Vzz more positive, but uneven p orbitals, which aren't counted, often outweigh it.", "The gradient at Ir is less sure than the known error says.", "At Ca, P1 and P2, a coarser mesh of k-points may change the gradient by up to a quarter, or by 0.04 × 10²¹ V/m² where it is small.", "Where the asymmetry is near 1, Vzz's sign and axis say little."]}, "run_times": {"this_property": ["r²SCAN single point with electric field gradients (8 atoms, 3,150 k-points): 92 s on 4 vCPUs (Intel Xeon).", "r²SCAN single point with electric field gradients on a coarser k-mesh as a check (8 atoms, 1,452 k-points): 17 s on 4 vCPUs (Intel Xeon).", "r²SCAN single point (8 atoms, 810 k-points): 17 s on 4 vCPUs (AMD EPYC).", "Together these used 8.4 vCPU-minutes."]}}